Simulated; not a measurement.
{"formula": "Sr4CaO5", "space_group": "I4/m", "property": "band gap under pressure", "method": {"name": "r²SCAN, from cells of slightly less and more volume with the shape and atoms relaxed, at 0 K", "program": "dft", "known_error": "In our tests of r²SCAN on nine mostly stiff crystals without moments, the gap's dE/d ln V was on average 1.0 eV from the measured one and its dE/dP 7 meV per GPa, though a soft crystal's error per GPa can be many times that."}, "notes": ["The remaining notes are on the crystal's structure and ground state.", "The gap in r²SCAN is typically 20 to 30% too narrow, by our tests."], "caution": "Some of these results are doubtful; see the notes after them.", "structure": {"cell": {"a": 8.044, "c": 5.101}, "sites": [["Sr", "8h", 0.2021, 0.3995, 0], ["Ca", "2a", 0, 0, 0], ["O", "2b", 0, 0, 0.5], ["O", "8h", 0.0952, 0.7102, 0]], "relaxed_in": "r²SCAN", "starting_structure": "a calculated one from the Alexandria database"}, "values": {"gap_slope_with_pressure_meV_per_GPa": -3.9, "gap_slope_with_log_volume_eV": 0.38, "least_direct_gap_slope_with_log_volume_eV": 1.18, "hydrostatic_bulk_modulus_GPa": 97.0}, "ground_state": {"method": "r²SCAN", "program": "dft", "energy_above_hull_meV_per_atom": 20, "band_gap_eV": 3.87, "magnetic_order": "none"}, "notes_on_the_results": {"notes": ["With 2% less and more volume (steps of 0.02 in ln V), and the shape and atoms relaxed, the pressure changes by +2.02 and −1.85 GPa, which is a bulk modulus of 97.0 GPa. Each 1% of volume changes a by 0.33% and c by 0.34%.", "The r²SCAN gap changes by −9 meV when squeezed and by +6 meV when stretched, so dE/d ln V is 0.38 eV and dE/dP is −3.9 meV per GPa.", "The least direct gap changes by −26 meV when squeezed and by +22 meV when stretched, so its dE/d ln V is 1.18 eV and its dE/dP is −12.1 meV per GPa.", "A slope of under 1 eV in the volume is within the method's error, so even its sign is unsure."]}, "run_times": {"this_property": ["r²SCAN relaxation in a fixed cell, 5 runs (10 atoms, 256 k-points): from 5 s (1 step) to 8 s (3 steps) on 16 vCPUs (AMD EPYC), summing to 33 s.", "r²SCAN single point with band energies, 3 runs (10 atoms, 48 k-points, bands at 36 k-points): 9 s each on 4 vCPUs (AMD EPYC), summing to 27 s.", "Together these used 11 vCPU-minutes."]}}